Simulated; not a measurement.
{"formula": "Nb3SBr4Cl3", "space_group": "P3m1", "property": "effective masses", "method": {"name": "r²SCAN+rVV10 without spin–orbit coupling or phonons, as the bare bands' conductivity masses, averaged over each edge's carriers at 300 K", "program": "The DFT code and BoltzTraP2 26.3.1"}, "notes": ["A carrier's mass is the harmonic mean over directions.", "The distance to the next band is the least at one k-point, among the states within 0.1 eV of the edge."], "caution": "Some of these results are doubtful; see the notes after them.", "structure": {"cell": {"a": 7.018, "c": 6.182}, "sites": [["Nb", "3d", 0.1347, 0.8653, 0], ["S", "1a", 0, 0, 0.2815], ["Br", "1b", "1/3", "2/3", 0.7659], ["Br", "3d", 0.5024, 0.4976, 0.2346], ["Cl", "3d", 0.8346, 0.1654, 0.7484]], "relaxed_in": "r²SCAN+rVV10", "starting_structure": "a calculated one, made by putting other elements into a structure from the Materials Project or the Crystallography Open Database and relaxing it with the learned potential PET-OMat"}, "values": {"electron_mass_mₑ": 3.5, "electron_masses_by_direction_mₑ": {"in the ab plane": 6.4, "along c": 1.9}, "electron_density_of_states_mass_mₑ": 6.2, "effective_density_of_conduction_states_at_300_K_per_cm3": 3.9e+20, "conduction_bottom_at": "M", "distance_to_the_next_conduction_band_eV": 0.69, "hole_mass_mₑ": 8.5, "hole_masses_by_direction_mₑ": {"in the ab plane": 7.7, "along c": 11}, "hole_density_of_states_mass_mₑ": 12, "effective_density_of_valence_states_at_300_K_per_cm3": 1.1e+21, "valence_top_at": "M", "distance_to_the_next_valence_band_eV": 0.0}, "ground_state": {"method": "r²SCAN+rVV10", "program": "dft", "energy_above_hull_meV_per_atom": 0, "magnetic_order": "none"}, "notes_on_the_results": {"notes": ["The remaining notes are on the crystal's structure and ground state.", "At its size, the gap in r²SCAN+rVV10 is typically 20 to 40% too narrow, by our tests, and can be under half the real one."], "on_the_method": {"known_error": "We have no test on bands as narrow as its electrons' and holes', whose masses depend strongly on the functional, and whose real carriers often hop as small polarons."}}, "run_times": {"this_property": ["r²SCAN+rVV10 single point with band energies, 2 runs (11 atoms, 48 k-points): 13 s (bands at 6 k-points) and 20 s (bands at 31 k-points) on 4 vCPUs (Intel Xeon).", "r²SCAN+rVV10 single point with band energies, 3 runs (11 atoms, 48 k-points): from 7 s (bands at 141 k-points) to 24 s (bands at 320 k-points) on 16 vCPUs, summing to 43 s.", "BoltzTraP2, band interpolation and Boltzmann transport (11 atoms, 3 bands, 150 irreducible k-points): 2 s on 4 vCPUs (AMD EPYC).", "Together these used 14 vCPU-minutes."]}}